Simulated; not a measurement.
{"formula": "RuPtP", "space_group": "Pnma", "property": "relaxed structure and formation energy", "method": {"name": "r²SCAN", "program": "our DFT code", "known_error": "On compounds other than oxides and halides in our tests, it missed measured formation enthalpies by 0.06 eV per atom and volumes by 1.6% on average. Its competing phases and elements may have used any of our builds. Put on one zero, their energies agreed within 0.13 meV per atom in nine of ten, but about one magnetic run in fifty ended in another state."}, "notes": ["A learned potential took the relaxation's first steps, and DFT finished it. No distortion of lower symmetry was looked for, except any that an order of spins or orbitals brings, so the crystal may be unstable against one.", "The values with spin–orbit coupling rest on a further run, with no atom moved. All the others leave it out. In our tests on six compounds, our DFT code and VASP differed by 0.01 eV per atom on average in the coupling's effect on the formation energy.", "The hull is built from a list of measured and predicted phases of these elements, in the same method. Most of those were relaxed by a learned potential and then loosely by DFT, which in a few left the potential's cell as it was.", "In our tests the cohesive energies of 22 transition metals missed by 0.4 eV per atom on average, and a compound carries its elements' errors in proportion.", "The states at the Fermi level are averaged over about 0.1 eV.", "The formation energy is relative to hcp Ru, fcc Pt and black P (measured enthalpies usually start from red P or else from white P, which lies higher)."], "caution": "Some of these results are doubtful; see the notes after them.", "structure": {"cell": {"a": 8.045, "b": 3.846, "c": 5.641}, "sites": [["Ru", "4c", 0.1247, 0.25, 0.0506], ["Pt", "4c", 0.1167, 0.25, 0.5527], ["P", "4c", 0.3567, 0.25, 0.3114]], "relaxed_in": "r²SCAN", "before_relaxation": {"source": "a guess, made by putting other elements into another crystal's structure, and relaxing or resizing it with learned potentials", "space_group": "Pnma", "cell": {"a": 7.908, "b": 3.932, "c": 5.587}, "sites": [["Ru", "4c", 0.1297, 0.25, 0.0201], ["Pt", "4c", 0.1201, 0.25, 0.5204], ["P", "4c", 0.3729, 0.25, 0.2847]]}}, "values": {"formation_energy_eV_per_atom": -0.572, "energy_above_hull_meV_per_atom": 0, "cohesive_energy_eV_per_atom": 5.69, "band_gap_eV": 0.0, "states_at_fermi_level_per_eV_per_atom": 0.31, "unenhanced_sommerfeld_coefficient_mJ_per_K2_per_mol_of_atoms": 0.72, "density_g_per_cm3": 12.45, "volume_Å3_per_atom": 14.54, "magnetic_order": "none", "formation_energy_with_spin_orbit_eV_per_atom": -0.552, "band_gap_with_spin_orbit_eV": 0.0, "states_at_fermi_level_with_spin_orbit_per_eV_per_atom": 0.31, "dimensions_of_bonding": 3, "is_polar": false, "nearest_neighbours_Å": {"Ru–P": 2.29, "Pt–P": 2.36}, "neighbours": {"Ru": "4 P (1 at 2.29, 2 at 2.35 and 1 at 2.38 Å), 4 Pt (1 at 2.81 and 3 at 2.83 Å) and 2 Ru at 2.84 Å [RuP₄ tetrahedron, angles 105 to 122°]", "Pt": "4 P (1 at 2.36, 2 at 2.42 and 1 at 2.93 Å), 2 Pt at 2.75 Å and 4 Ru (1 at 2.81 and 3 at 2.83 Å)", "P": "4 Ru (1 at 2.29, 2 at 2.35 and 1 at 2.38 Å) and 4 Pt (1 at 2.36, 2 at 2.42 and 1 at 2.93 Å) [PRu₄Pt₄ cube]"}, "lowest_mixture_of_other_formulas": [{"formula": "Ru3P2", "space_group": "P-3m1", "share_of_atoms": 0.521, "formation_energy_eV_per_atom": -0.557, "structure_is_from": "Alexandria"}, {"formula": "Pt5P2", "space_group": "C2/c", "share_of_atoms": 0.438, "formation_energy_eV_per_atom": -0.445, "structure_is_from": "the Materials Project"}, {"formula": "RuPt", "space_group": "P4/nmm", "share_of_atoms": 0.042, "formation_energy_eV_per_atom": -0.037, "structure_is_from": "Alexandria"}], "energy_above_that_mixture_meV_per_atom": -86}, "notes_on_the_results": {"notes": ["Through its 4 P, Ru shares edges with 2 Ru and 4 Pt, and corners with 8 Ru (Ru–P–Ru 110 to 162°) and 8 Pt. Through its 4 P, Pt shares edges with 4 Ru and 2 Pt, and corners with 8 Ru and 8 Pt (Pt–P–Pt 105 to 171°).", "Learned potentials relaxed some other structures of this formula and put them higher, and DFT didn't calculate them, so one may still be lower.", "No lower state came from starting with parallel spins."]}, "run_times": {"relaxation_and_ground_state": ["The learned potential PET-MAD, first guess at the structure, which DFT may not use (12 atoms): 14 s on 4 vCPUs (AMD EPYC).", "Our DFT code, r²SCAN single point, 4 runs (12 atoms): from 8 s (48 k-points, spin-polarised) to 16 s (200 k-points, spin-polarised, light settings) on 4 vCPUs (AMD EPYC), summing to 44 s.", "Our DFT code, r²SCAN single point (12 atoms, 540 k-points): 9 s on 16 vCPUs (AMD EPYC).", "Our DFT code, r²SCAN relaxation, 2 runs (12 atoms): 15 s (540 k-points, 5 steps) and 17 s (210 k-points, 8 steps) on 16 vCPUs (AMD EPYC).", "Our DFT code, r²SCAN single point with band energies (12 atoms, 240 k-points, bands at 240 k-points): 13 s on 16 vCPUs (AMD EPYC).", "Our DFT code, r²SCAN single point with density of states (12 atoms, 108 k-points, 864-point k-mesh for the density of states): 9 s on 16 vCPUs (AMD EPYC).", "Our DFT code, r²SCAN+SOC single point with density of states (12 atoms, 108 k-points, 864-point k-mesh for the density of states): 35 s on 16 vCPUs (AMD EPYC).", "Together these used 30 vCPU-minutes."]}}